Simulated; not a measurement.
{"formula": "CsNaTl2Cl4", "space_group": "Imma", "property": "orbital make-up of the electronic states", "method": {"name": "r²SCAN+rVV10, with Löwdin's projections of the states", "program": "our DFT code", "known_error": "In our tests on 61 crystals, our DFT code and VASP agreed within 0.05 eV on a centre and 1 point on a share nine times in ten, but another choice of orbitals often changes a share by 10 to 60% of itself, and typically moves a centre by 0.1 eV, or by 0.3 for an early metal's d and 0.7 for a metal's p."}, "notes": ["Our DFT code projects the states on free atoms' orbitals, made orthogonal by Löwdin's method, and our own script averages over energy, so counts and shares are approximate.", "A shell's centre is the mean energy of the middle 80% of its filled states, over all its element's atoms, and its marks are the means around their 10% and 90% points. Its count includes its share of the bonds, so a formally empty shell has one too.", "Energies are from the valence-band top, and states are counted down to −17 eV. A shell may have gaps between its marks, so its centre is a mean and needn't be a level. Weight in a distant band can pull a mark far out, and the centre too.", "The shares of the highest filled and the lowest empty state are means over any states that are degenerate with them. Those within 0.3 eV can differ, since a flatter band nearby can outweigh that state.", "The rest of the states lies in shells that aren't named, such as most elements' outer s, or in no orbital, as between the atoms. Most metals' empty p shells aren't projected on, so their neighbours' counts and shares take in part of that weight.", "The empty d shell of Cs isn't projected on, so the other atoms' shares take in part of that weight.", "These states are calculated without spin–orbit coupling, which would split Cs 5p and Tl 6p.", "The remaining notes are on the crystal's structure and ground state.", "Without spin–orbit coupling, the gap in r²SCAN+rVV10 of a halide of Tl or Pb is typically about 10% too narrow.", "With spin–orbit coupling a gap in r²SCAN+rVV10 is usually too narrow, so it needn't be nearer the real one than the gap without."], "values": {"filled_shells": {"Cs 5p": {"electrons_per_atom": 6.0, "centre_eV": -6.93, "lower_mark_eV": -7.1, "upper_mark_eV": -6.0}, "Tl 6s": {"electrons_per_atom": 1.9, "centre_eV": -3.59, "lower_mark_eV": -4.8, "upper_mark_eV": -0.2}, "Tl 6p": {"electrons_per_atom": 0.7, "centre_eV": null, "lower_mark_eV": null, "upper_mark_eV": -1.9}, "Cl 3p": {"electrons_per_atom": 5.6, "centre_eV": -1.93, "lower_mark_eV": -3.0, "upper_mark_eV": -1.1}}, "shares_within_0.3_eV_of_the_valence_band_top_percent": {"Cl 3p": 61, "Tl 6s": 35, "the rest": 3}, "shares_within_0.3_eV_of_the_conduction_band_bottom_percent": {"Tl 6p": 73, "Cl 3p": 9, "Tl 6s": 1, "the rest": 17}, "shares_of_the_highest_filled_state_percent": {"Cl 3p": 62, "Tl 6s": 35, "the rest": 3}, "shares_of_the_lowest_empty_state_percent": {"Tl 6p": 77, "Cl 3p": 13, "the rest": 11}}, "structure": {"cell": {"a": 9.04, "b": 8.959, "c": 12.765}, "sites": [["Cs", "4c", 0.25, 0.25, 0.25], ["Na", "4a", 0, 0, 0], ["Tl", "4b", 0, 0, 0.5], ["Tl", "4d", 0.25, 0.25, 0.75], ["Cl", "8h", 0, 0.0144, 0.7737], ["Cl", "8i", 0.2334, 0.25, 0.9936]], "relaxed_in": "r²SCAN+rVV10", "starting_structure": "a calculated one from the Alexandria database"}, "ground_state": {"method": "r²SCAN+rVV10", "program": "our DFT code", "energy_above_hull_meV_per_atom": 94, "magnetic_order": "none"}, "notes_on_the_results": {"notes": ["Part of Tl 6p lies far down, among the s bands, which pull its lower mark down to −14.2 eV, and can pull its centre too, which comes out at −4.43 eV, so neither is given as a value.", "The highest energy at which Cs 5p holds most of the states is −6.75 eV, and the next band begins 1.85 eV above that."]}, "run_times": {"this_property": ["Our DFT code, r²SCAN+rVV10 single point with density of states (16 atoms, 4×4×4 k-mesh, 8×8×8 k-mesh for the density of states): 44 s on 16 vCPUs (Intel Xeon)."]}}